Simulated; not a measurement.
{"formula": "ZrRuGa", "space_group": "P-62m", "property": "Mössbauer parameters", "of": {"nucleus": "99Ru"}, "method": {"name": "r²SCAN", "program": "dft", "known_error": "In our tests its isomer shifts missed 11 measured ones by 0.06 mm/s on average, of a range of 1.9."}, "notes": ["The parameters are for atoms at rest. Velocities are for the γ ray of 89.4 keV. The coupling is eQVzz, for the excited level's tabulated quadrupole moment Q of +231 mb (Stone, IAEA, INDC(NDS)-0833, 2021). A site's number counts its element's sites in the structure's order.", "The isomer shift is against Ru metal, from the density at the nucleus by a straight line that is fitted to the measured shifts of 11 sites. Four of those are complex ions, which we calculated in salts of our own choice. We haven't compared this nucleus's calculated couplings with measured ones."], "values": {"sites": {"Ru1": {"isomer_shift_mm_per_s": -0.35, "quadrupole_coupling_mm_per_s": 1.09, "Vzz_1e21_V_per_m2": 14.1, "asymmetry": 0, "Vzz_axis": "along c"}, "Ru2": {"isomer_shift_mm_per_s": 0.0, "quadrupole_coupling_mm_per_s": 0.62, "Vzz_1e21_V_per_m2": 7.98, "asymmetry": 0, "Vzz_axis": "along c"}}, "mean_isomer_shift_mm_per_s": -0.12}, "structure": {"cell": {"a": 7.281, "c": 3.291}, "sites": [["Zr", "3f", 0.3936, 0, 0], ["Ru", "1a", 0, 0, 0], ["Ru", "2d", "1/3", "2/3", 0.5], ["Ga", "3g", 0.7267, 0, 0.5]], "relaxed_in": "r²SCAN", "starting_structure": "a calculated one from the Open Quantum Materials Database"}, "ground_state": {"method": "r²SCAN", "program": "dft", "energy_above_hull_meV_per_atom": 64, "magnetic_order": "none"}, "notes_on_the_results": {"notes": ["By Löwdin's projections, Ru1's d orbitals hold 7.49 electrons, and dxy + dx²−y² − (dxz + dyz)/2 − dz² is +0.27, with z along the axis of Vzz; Ru2's d orbitals hold 7.45 electrons, and dxy + dx²−y² − (dxz + dyz)/2 − dz² is +0.05, with z along the axis of Vzz. These counts move charge from anions to cations, so they compare only between sites with like neighbours, and to about 0.03 electron. A positive imbalance makes Vzz more positive, but uneven p orbitals, which aren't counted, often outweigh it.", "The remaining notes are on the crystal's structure and ground state.", "The crystal lies 64 meV per atom above another structure of this formula, one built by analogy with a form of HfRuSi, in space group P-62m too but with its atoms arranged differently."]}, "run_times": {"this_property": ["r²SCAN single point with electric field gradients (9 atoms, 3,025 k-points): 15 s on 16 vCPUs (AMD EPYC).", "r²SCAN single point with electric field gradients (9 atoms, 1,539 k-points): 42 s on 4 vCPUs (Intel Xeon).", "r²SCAN single point (9 atoms, 735 k-points): 36 s on 4 vCPUs (Intel Xeon).", "Together these used 9.2 vCPU-minutes."]}}